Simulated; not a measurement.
{"title": "Selective deposition: a molecule's loss from a full layer of CF₃COOH [trifluoroacetic acid] on amorphous Al₂O₃ with 7.2 OH per nm², by heat", "notation": "A star marks what is bound to the surface. Where an atom or a bond is called the face's, it may be the layer's.", "scope": "Only a few sorts of loss were searched, and “the by-product” is whatever leaves the layer. The molecule's going back as it came isn't among them. A step that takes a proton of the face's was tried only for a molecule with one nearby. No other isomer of what leaves was searched.", "series": [{"series": "Selective deposition: a molecule's loss from a layer of CF₃COOH [trifluoroacetic acid] on each surface, by heat", "what_changes": "the surface"}, {"series": "Selective deposition: a molecule's loss from a layer of each inhibitor on amorphous Al₂O₃ with 7.2 OH per nm², by heat", "what_changes": "the inhibitor"}], "method": {"slab": "The slab was cut from a glass that the learned potential PET-MAD-S 1.6 quenched from the melt, and that r²SCAN+rVV10 relaxed to zero stress. Its lower part is held, and carries three split water molecules. That potential placed the water, and annealed the slab, and r²SCAN+rVV10 then chose among several forms. It carries a layer of C₂O₂F₃ from CF₃COOH, held by O–Al bonds, in place of some of the face's OH (CF₃COOH + OH* → C₂O₂F₃* + H₂O), with 4 in the cell, or 3.6 per nm². Learned potentials proposed that packing, and it's full by our own criterion. For each sort of loss up to three molecules were tried, from the half that the potential finds better held (or the nearest pairs, for a disulfide), and the easiest is given. A weaker one may go sooner, and the last ones later. For this record DFT relaxed all but the 52 held atoms of the slab's 131 (Al₃₆C₈H₁₀O₆₅F₁₂), in a periodic cell of 10.36 by 10.70 Å at 90° (1.11 nm²) that is 30 Å high.", "dft": "Plane-wave PAW DFT, with a cutoff of 570 eV (around which the plane waves fade out), the Γ point alone, Gaussian smearing of 0.01 eV and a dipole correction. Each gas is one molecule in a box, at the same cutoff. Structures were converged on r²SCAN+rVV10's own forces, to 0.03 eV/Å unless a doubt says otherwise, by our optimiser, in which a learned potential only chooses the next point. Each energy is then a single point with a search for lower electronic states, magnetic ones included. The values in HSE06-D3(BJ), optB88-vdW, rev-vdW-DF2 and ωB97M-V are such single points on r²SCAN+rVV10's structures, and not those methods' own minima or saddles.", "search_for_reactions": "The sorts of reaction were chosen by rule, from the molecule's groups and the face's sites. Each was searched with the potential PET-MAD (PET-MAD-S 1.6, learned from r²SCAN without spin), with D3(BJ) added, from many conformers at a few sites of each kind, by climbing from half-made bonds and by driving them. DFT followed the likeliest paths of the likeliest sorts, going by their tops and by how firmly their products are held. A product is its own path's, and a lower one may lie at another site. A saddle has a negative curvature in DFT, and was followed down on both sides. No barrier was searched for between the layer and a path's own start. A lower path, or another reaction altogether, may exist.", "warnings": "The optimiser's points go through the program's interface for dynamics, which can warn of a trajectory's energy whenever the search jumps to an unrelated structure. A real change of electronic state at a given structure shows against its single point, and is then listed as a doubt.", "states": "All of these are r²SCAN+rVV10's, unless a key names another method. An atom's number is its place in the cell, and a bonded neighbour is any atom within about 1.3 times the sum of the covalent radii, which at a saddle can be a mere contact. Energies count from the surface before the step, with any arriving gas far away. An imaginary wavenumber is from DFT's curvature along a direction that the optimiser's model gave, so its size is a lower limit. A slab's gap and edges are those of the whole thin slab at its k-points, surface states and underside included, so they aren't the material's own. Where a molecule has no bound empty level, its LUMO is a state of its box. The dipole is the whole cell's, and is positive where its positive end is on top. Lists of vibrations hold the other atoms still, and so can give a smaller imaginary one. Positions are those of the molecule and the atoms that hold it, with the vacuum along +z."}, "known_errors": ["This method's transition states missed our check against measurements: r²SCAN+rVV10 put 18 of 19, mostly of small molecules on silicon and metals, lower against the gas than experiments do, and was off by 0.38 eV on average (76% of their mean size, or 3.7 decades in a rate at 250 °C), and rev-vdW-DF2 by 0.30 eV (59%). A second check judged r²SCAN+rVV10's mean errors by pass marks that we fixed beforehand. Its measurements are mostly of small molecules, and its desorptions mostly of weakly bound ones, near 200 K. The 55 free-energy barriers to desorption from metals were 22% off, mostly too high, which passes, but is no better than guessing one value for all (rev-vdW-DF2 was 30% off, mostly too low, and misses). Without Au and Ag r²SCAN+rVV10's error is 32%, which would miss. The 31 on bare oxides and graphite were 18% off, which passes (rev-vdW-DF2 was 29% off, and misses). The 20 prefactors of desorption were 1.5 decades off, mostly too high, which only just passes, but is no better than guessing one value for all. The 16 free-energy barriers to a first reaction on metals were 26% off, mostly too low, which misses (rev-vdW-DF2 was 26% off, mostly too low, and misses). The 14 free-energy barriers to a layer's decomposition on metals were 51% off, mostly too high, which misses, and is no better than guessing one value for all (rev-vdW-DF2 was 50% off, and misses). The worst was four times too high, in a perfect layer that left its fragments no free site, and 3 more layers gave no value. The 10 chances that a precursor reacts at a collision were 4.2 decades off, too high in 8, which misses, and is no better than guessing one value for all (rev-vdW-DF2 was 4.0 decades off, too high in 8, and misses). About half of those references are our estimates from the dose that saturates a face, whereas the calculation is for its best site. The 12 chances that H₂ or CH₄ reacts at a collision with a metal were 1.6 decades off, too high in 12, which passes (rev-vdW-DF2 was 1.0 decades off, too high in 10, and passes). The 43 full layers' densities were 27% off, which misses. On metals the outcome was right for 42 of 43 molecules that react on heating, and 18 of 27 that leave whole, which misses. Another 5 of its slowest cases hadn't ended. No rate was checked for a precursor of Mo, Ru or Hf, on a native oxide, or for any precursor on a layer.", "Outside the rates, energies are electronic ones, extrapolated to no smearing, with no zero-point, thermal or entropy terms and no spin–orbit coupling. They hold for this slab and coverage, and the slab's size wasn't varied for this case.", "The layer is one small, perfect patch, and its neighbours' rearranging adds noise to every energy. A molecule beside a gap, a step or an earlier loss may go much sooner. One that has made further bonds to the face or to its neighbours, which this layer leaves out, may go much later.", "These are calculated steps on ideal slabs, and no forecast of whether or where a film grows, even where the methods agree. A rule that we built on such steps called 22 of 50 published cases of selective deposition rightly (44%), where always saying “no selectivity” gets 25.", "The Al₂O₃ slab isn't in its lowest form. The values here count from the slab as it was prepared, unless they say otherwise."], "doubts": ["This is one patch of 1.1 nm² of one glass, whose sites differ from each other and from other patches'.", "Some of these results are doubtful; see the notes after them."], "reactions": [{"sort": "leaving with a proton of the face's", "equation": "C₂F₃O₂* + H* → CF₃COOH", "reacting_bonds": {"where_the_path's_search_began": "with the proton of an OH bonded to two Al, for the second molecule that was tried", "bonds_to_form": ["H103–O111"], "bonds_to_break": ["O85–H103"], "bonds_free_to_break_or_stay": ["O111–Al73"]}, "outcome": "One saddle was found on the path.", "values": [{"quantity": "energy of the highest saddle, from the surface before it", "eV": {"HSE06-D3(BJ)": 0.93, "optB88-vdW": 0.77, "rev-vdW-DF2": 0.82, "ωB97M-V": 0.92}}, {"quantity": "reaction energy with all the products on the surface, from the surface before it", "eV": {"HSE06-D3(BJ)": 0.83, "optB88-vdW": 0.63, "rev-vdW-DF2": 0.72, "ωB97M-V": 0.74}}, {"quantity": "reaction energy with the by-product in the gas, from the surface before it", "eV": {"HSE06-D3(BJ)": 1.6, "optB88-vdW": 1.61, "rev-vdW-DF2": 1.46, "ωB97M-V": 1.65}}, {"quantity": "desorption energy of the by-product, which includes the surface's relaxation afterwards, with no barrier searched for", "eV": {"r²SCAN+rVV10": 0.93, "HSE06-D3(BJ)": 0.77, "optB88-vdW": 0.98, "rev-vdW-DF2": 0.75, "ωB97M-V": 0.92}, "agreement": "The slab's 5 methods with dispersion agree on the sign, and span 0.23 eV, or 25% of r²SCAN+rVV10's value."}], "states": [{"state": "the path's start", "is": "a minimum", "energy_eV": 0.26, "lengths_Å": {"H103–O111": 2.19, "O85–H103": 0.97, "O111–Al73": 1.86}}, {"state": "the saddle", "is": "a saddle", "lengths_Å": {"H103–O111": 1.17, "O85–H103": 1.28, "O111–Al73": 2.29}, "angles_deg": {"O85–H103–O111": 142, "Al73–O111–H103": 65}, "imaginary_wavenumber_per_cm": 688, "bonded_neighbours_Å": {"Al73": "O85 1.78, O57 1.80, O82 1.83, O76 1.87, O111 2.29", "O85": "Al83 1.77, Al73 1.78", "H103": "O111 1.17", "O111": "H103 1.17, C112 1.32, Al73 2.29"}, "bader_charges_e": {"Al73": 2.59, "O85": -1.6, "H103": 0.64, "O111": -1.27}, "gap_eV": {"r²SCAN+rVV10": 4.51, "HSE06-D3(BJ)": 5.6}, "dipole_e_Å": -0.86, "other_bonds_since_the_reactants": "O74–Al83 parted"}, {"state": "the path's end", "is": "a minimum", "lengths_Å": {"H103–O111": 1.0, "O85–H103": 1.85, "O111–Al73": 2.67}, "bonded_neighbours_Å": {"Al73": "O85 1.72, O57 1.78, O82 1.83, O76 1.88", "O85": "Al73 1.72, Al83 1.75", "H103": "O111 1.00", "O111": "H103 1.00, C112 1.33"}, "bader_charges_e": {"Al73": 2.58, "O85": -1.67, "H103": 0.65, "O111": -1.21}, "gap_eV": {"r²SCAN+rVV10": 4.35, "HSE06-D3(BJ)": 5.51}, "dipole_e_Å": -0.72, "other_bonds_since_the_reactants": "O74–Al83 parted"}, {"state": "the surface after the step", "is": "a minimum", "bonded_neighbours_Å": {"Al73": "O85 1.70, O57 1.79, O82 1.84, O76 1.87", "O85": "Al73 1.70, Al83 1.73"}, "bader_charges_e": {"Al73": 2.58, "O85": -1.68}, "gap_eV": {"r²SCAN+rVV10": 4.28, "HSE06-D3(BJ)": 5.48}, "band_edges_from_the_vacuum_eV": {"r²SCAN+rVV10": {"highest_filled": -7.25, "lowest_empty": -2.97}, "HSE06-D3(BJ)": {"highest_filled": -8.06, "lowest_empty": -2.59}}, "dipole_e_Å": -0.63, "other_bonds_since_the_reactants": "O74–Al83 parted"}, {"state": "the leaving gas", "is": "a molecule of C₂HO₂F₃", "lengths_Å": {"H103–O111": 0.97}, "bonded_neighbours_Å": {"H103": "O111 0.97", "O111": "H103 0.97, C112 1.34"}, "bader_charges_e": {"H103": 0.61, "O111": -1.14}, "homo_lumo_gap_eV": {"r²SCAN+rVV10": 5.75, "HSE06-D3(BJ)": 7.22}}], "vibrations_at_its_top": {"method": "r²SCAN+rVV10, harmonic, with imaginary wavenumbers written as negative", "moving_atoms": "C2HAlF3O3", "zero_point_energy_less_the_reactants_eV": -0.13, "wavenumbers_per_cm": [1820, 1700, 1375, 1308, 1180, 1173, 1126, 847, 806, 792, 732, 712, 579, 519, 491, 441, 413, 406, 353, 301, 274, 259, 190, 123, 93, 81, 67, 32, 15, -668]}, "positions_Å": {"the saddle": "O57 2.76 8.55 12.97; Al73 2.82 8.33 14.76; O76 3.54 6.61 14.86; O82 1.10 8.03 15.28; Al83 5.02 10.77 14.35; O85 3.80 9.77 15.16; H103 3.73 9.32 16.36; O111 3.25 8.48 17.01; C112 4.11 7.58 17.45; O113 5.30 7.68 17.50; C114 3.41 6.30 17.97; F115 4.18 5.23 17.77; F116 3.16 6.41 19.28; F117 2.23 6.06 17.35", "the surface after the step": "O57 2.77 8.55 12.91; Al73 2.86 8.37 14.69; O76 3.53 6.63 14.89; O82 1.15 8.05 15.29; Al83 4.95 10.74 14.40; O85 3.74 9.74 15.15"}}], "other_sorts_that_were_searched": [{"sort": "loss of its tail with a proton of the face's", "equation": "C₂F₃O₂* + H* → CHF₃ + CO₂*", "outcome": "The potential ranked it behind those above, so DFT didn't follow it."}], "rates": {"about": "Rates are by transition-state theory, from each named method's energies on r²SCAN+rVV10's structures, with a value for each temperature. The spread is the range of the methods' logarithms. rev-vdW-DF2 and optB88-vdW are close kin, so their agreement shows little. Gases are ideal, with their translation, rigid rotation, symmetry number and spin. Calculated vibrations are r²SCAN+rVV10's harmonic ones, of the whole molecule and of the surface's light atoms that it engages. A small imaginary one counts as real, and any under 50 cm⁻¹ is raised to that. Every site is taken to cover 0.2 nm², to match the calculated one, to ignore its neighbours and to trap each molecule that strikes it while it's empty. Desorption follows from that by detailed balance. “At once” marks a constant over kT/h, about 10¹³ s⁻¹, where this theory fails and no spread is given. A reaction's rate is how fast an unreacted site is converted for good, if that were its only reaction. A layer's group that leaves as a molecule counts as lost only once it's in the gas. Tunnelling, other conformers and a weakly bound molecule's free gliding are left out, so the spread isn't the whole error. These are single steps on an ideal face, and not rates of growth.", "celsius": [150, 250, 350, 450], "reactions": [{"equation": "C₂F₃O₂* + H* → CF₃COOH", "vibrations": "calculated", "over_its_transition_state": {"log10_prefactor_per_second_at_250_C": 13.2, "arrhenius_activation_energy_eV_at_250_C": {"rev-vdW-DF2": 0.71, "optB88-vdW": 0.66, "HSE06-D3(BJ)": 0.82, "ωB97M-V": 0.81}, "log10_rate_constant_per_second": {"rev-vdW-DF2": [4.7, 6.3, 7.4, 8.2], "optB88-vdW": [5.4, 7.9, 8.6], "HSE06-D3(BJ)": [3.4, 5.3, 6.6, 7.5], "ωB97M-V": [3.5, 5.4, 6.6, 7.5]}}, "log10_reverse_rate_constant_per_second": {"r²SCAN+rVV10": [12.5, 12.5, 12.5, 12.5], "rev-vdW-DF2": [12.5, 12.5, 12.5, 12.5], "optB88-vdW": [12.1, 12.2, 12.3, 12.3], "HSE06-D3(BJ)": [12.6, 12.6, 12.6, 12.6], "ωB97M-V": [11.5, 11.7, 11.9, 12.0], "spread": [0.9, 0.7, 0.6]}, "desorption_of_its_by_product": {"log10_prefactor_per_second_at_250_C": 17.5, "arrhenius_activation_energy_eV_at_250_C": {"r²SCAN+rVV10": 0.84, "rev-vdW-DF2": 0.66, "HSE06-D3(BJ)": 0.68, "ωB97M-V": 0.83}, "log10_rate_constant_per_second": {"r²SCAN+rVV10": [7.5, 9.4, 10.7, 11.6], "rev-vdW-DF2": [9.6, 11.1, 12.1, 12.8], "optB88-vdW": [8.9, 10.2, 11.2], "HSE06-D3(BJ)": [9.4, 10.9, 12.0, 12.7], "ωB97M-V": [7.6, 9.5, 10.8, 11.7]}}, "log10_rate_per_site_per_second": {"rev-vdW-DF2": [1.8, 4.9, 8.1], "optB88-vdW": [0.1, 3.5, 5.8, 7.5], "HSE06-D3(BJ)": [0.2, 3.6, 5.8, 7.2], "ωB97M-V": [-0.4, 3.1, 5.5, 7.0]}}]}, "notes_on_the_results": {"doubts": ["The layer is crowded, in that its weakest molecule gains 0.7 eV less than a lone one in r²SCAN+rVV10. Any one molecule's loss can relieve that, so a fast loss may only thin the layer."]}, "run_times": ["r²SCAN+rVV10 relaxation, with the learned potential PET-MAD choosing the steps, 2 runs (123 to 131 atoms): 42 to 120 s each on 16 vCPUs (AMD EPYC, Intel Xeon).", "r²SCAN+rVV10 single point, with a search for lower electronic states, 6 runs (123 to 131 atoms): 54 to 185 s each on 16 vCPUs (AMD EPYC, Intel Xeon).", "search for the step's paths with the learned potential PET-MAD and D3(BJ), 2 runs (131 atoms): 5,081 to 11,003 s each on 32 vCPUs (AMD EPYC).", "r²SCAN+rVV10 search for saddles and their ends in the DFT code, with the learned potential PET-MAD choosing the steps (131 atoms): 547 s on 16 vCPUs (AMD EPYC).", "r²SCAN+rVV10 relaxation of a molecule in the DFT code, with the learned potential PET-MAD choosing the steps (8 atoms): 43 s on 8 vCPUs (Intel Xeon).", "r²SCAN+rVV10 single point of a molecule in the DFT code, with a search for lower electronic states (8 atoms): 45 s on 8 vCPUs (Intel Xeon).", "rev-vdW-DF2 single point of a molecule in the DFT code, with a search for lower electronic states (8 atoms): 36 s on 8 vCPUs (Intel Xeon).", "optB88-vdW single point of a molecule in the DFT code, with a search for lower electronic states (8 atoms): 35 s on 8 vCPUs (Intel Xeon).", "HSE06-D3(BJ) single point of a molecule in the DFT code, with a search for lower electronic states (8 atoms): 44 s on 8 vCPUs (Intel Xeon).", "ωB97M-V single point of a molecule in the DFT code, with a search for lower electronic states (8 atoms): 114 s on 8 vCPUs (Intel Xeon).", "rev-vdW-DF2 single point, with a search for lower electronic states (131 atoms): 60 s on 16 vCPUs (Intel Xeon).", "optB88-vdW single point, with a search for lower electronic states (131 atoms): 166 s on 16 vCPUs (Intel Xeon).", "HSE06-D3(BJ) single point, with a search for lower electronic states (131 atoms): 203 s on 16 vCPUs (AMD EPYC).", "ωB97M-V single point, with a search for lower electronic states (131 atoms): 991 s on 16 vCPUs (Intel Xeon).", "rev-vdW-DF2 single points on 3 structures in the DFT code, with a search for lower electronic states (131 atoms): 272 s on 16 vCPUs (Intel Xeon).", "optB88-vdW single points on 3 structures in the DFT code, with a search for lower electronic states (131 atoms): 189 s on 16 vCPUs (Intel Xeon).", "HSE06-D3(BJ) single points on 3 structures in the DFT code, with a search for lower electronic states (131 atoms): 986 s on 16 vCPUs (Intel Xeon).", "ωB97M-V single points on 3 structures in the DFT code, with a search for lower electronic states (131 atoms): 3,298 s on 16 vCPUs (Intel Xeon).", "r²SCAN+rVV10 force constants by finite differences in the DFT code, 5 runs (123 to 131 atoms): 144 to 932 s each on 16 vCPUs (AMD EPYC, Intel Xeon).", "r²SCAN+rVV10 force constants by finite differences in the DFT code (8 atoms): 816 s on 8 vCPUs (Intel Xeon)."]}